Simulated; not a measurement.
{"formula": "MgZnSi2As4", "space_group": "I-4", "property": "Seebeck coefficient against doping and temperature", "of": {"carriers": "holes"}, "method": {"name": "Boltzmann equation at a constant relaxation time, on r²SCAN's bands with spin–orbit coupling", "program": "The DFT code and BoltzTraP2 26.3.1"}, "notes": ["BoltzTraP2 interpolated the bands from 343 k-points that symmetry leaves distinct, and misses further points near the edges by about 2 meV.", "Each mass is that of one parabolic band with as many holes and the same conductivity or Seebeck coefficient.", "The values without an axis are for grains of all orientations side by side.", "While one sign of carrier conducts, the coefficient depends on how the relaxation time changes with energy, and not on its length. The second set of values has scattering in proportion to the density of states, which in doped crystals missed measurements by more, nearly always falling short, and sometimes had the wrong sign.", "Doping only moves the Fermi level in the static crystal's bands, which is crude at 10²¹ per cm³. Phonon drag and polarons are left out, and whether the crystal can be so doped or so heated isn't calculated.", "The remaining notes are on the crystal's structure and ground state.", "The gap in r²SCAN is typically 20 to 30% too narrow, by our tests."], "caution": "Some of these results are doubtful; see the notes after them.", "structure": {"cell": {"a": 5.742, "c": 10.893}, "sites": [["Mg", "2a", 0, 0, 0], ["Zn", "2c", 0, 0.5, 0.25], ["Si", "2b", 0, 0, 0.5], ["Si", "2d", 0, 0.5, 0.75], ["As", "8g", 0.2253, 0.2425, 0.6282]], "relaxed_in": "r²SCAN", "starting_structure": "a calculated one from the Open Quantum Materials Database"}, "values": {"net_doping_per_cm3": [1e+18, 1e+19, 1e+20, 1e+21], "seebeck_coefficient_microvolt_per_K": {"300 K": [398, 226, 122, 51], "600 K": [574, 381, 216, 99], "900 K": [669, 472, 286, 136]}, "seebeck_coefficient_with_scattering_by_density_of_states_microvolt_per_K": {"300 K": [283, 110, 33, 8], "600 K": [423, 233, 88, 20], "900 K": [518, 322, 149, 39]}, "seebeck_coefficient_by_axis_microvolt_per_K": {"a": {"300 K": [420, 245, 124, 50], "600 K": [583, 389, 217, 98], "900 K": [671, 474, 287, 136]}, "c": {"300 K": [370, 200, 118, 52], "600 K": [559, 369, 215, 100], "900 K": [665, 469, 286, 138]}}, "conductivity_over_relaxation_time_1e18_per_ohm_m_s": {"300 K": [0.069, 0.63, 5.1, 40], "600 K": [0.052, 0.51, 4.7, 37], "900 K": [0.043, 0.43, 4.1, 33]}, "conductivity_over_relaxation_time_by_axis_1e18_per_ohm_m_s": {"a": {"300 K": [0.056, 0.55, 5.1, 38], "600 K": [0.049, 0.48, 4.6, 36], "900 K": [0.041, 0.41, 3.9, 32]}, "c": {"300 K": [0.094, 0.8, 5.3, 43], "600 K": [0.059, 0.57, 5.0, 40], "900 K": [0.047, 0.46, 4.4, 36]}}, "undoped_seebeck_coefficient_microvolt_per_K": {"900 K": -282}, "undoped_seebeck_coefficient_with_scattering_by_density_of_states_microvolt_per_K": {"900 K": -338}, "undoped_seebeck_coefficient_by_axis_microvolt_per_K": {"a": {"900 K": -339}, "c": {"900 K": -152}}, "undoped_conductivity_over_relaxation_time_1e18_per_ohm_m_s": {"900 K": 0.00089}, "undoped_conductivity_over_relaxation_time_by_axis_1e18_per_ohm_m_s": {"a": {"900 K": 0.00093}, "c": {"900 K": 0.00082}}, "undoped_carriers_of_each_sign_per_cm3": {"900 K": 7500000000000000.0}, "fermi_level_below_the_valence_band_top_eV": {"300 K": [-0.05, 0.02, 0.12, 0.31], "600 K": [-0.18, -0.06, 0.08, 0.29], "900 K": [-0.35, -0.17, 0.01, 0.26]}, "conductivity_mass_in_electron_masses": {"300 K": [0.41, 0.45, 0.55, 0.71], "600 K": [0.54, 0.55, 0.6, 0.76], "900 K": [0.66, 0.66, 0.69, 0.85]}, "seebeck_mass_in_electron_masses": {"300 K": [0.47, 0.56, 0.99, 1.7], "600 K": [0.93, 0.97, 1.2, 1.8], "900 K": [1.3, 1.3, 1.4, 1.8]}, "highest_power_factor_over_relaxation_time_1e10_W_per_m_K2_s": {"300 K": 10, "600 K": 36, "900 K": 62}, "doping_at_that_power_factor_per_cm3": {"300 K": 1e+21, "600 K": 1e+21, "900 K": 1e+21}, "seebeck_coefficient_at_that_power_factor_microvolt_per_K": {"300 K": 51, "600 K": 99, "900 K": 136}, "with_a_coefficient_of_at_least_100_microvolt_per_K": {"highest_power_factor_over_relaxation_time_1e10_W_per_m_K2_s": {"300 K": 9.2, "600 K": 36}, "doping_at_that_power_factor_per_cm3": {"300 K": 2e+20, "600 K": 1e+21}, "seebeck_coefficient_at_that_power_factor_microvolt_per_K": {"300 K": 101, "600 K": 100}}, "gap_of_these_bands_eV": 1.44}, "ground_state": {"method": "r²SCAN", "program": "dft", "energy_above_hull_meV_per_atom": 14, "magnetic_order": "none"}, "notes_on_the_results": {"notes": ["The bands have a gap of 1.44 eV, against a gap of 1.49 eV without spin–orbit coupling.", "Within 0.3 eV of their top, the valence bands have maxima at Γ (one valley) and at Γ (one valley, 0.14 eV lower).", "The undoped values hang on the gap, and the coefficient above all on the assumption that electrons and holes have the same relaxation time. At 900 K they hold only for a perfect crystal, since a real one's defects can outnumber so few carriers. At 300 and 600 K the gap is too wide for the sums to give them.", "The highest power factor is sought among the dopings of 10¹⁷ to 10²¹ per cm³ that give the coefficient the carriers' own sign, and leave the Fermi level within 0.5 eV of the gap. At 300, 600 and 900 K it is still rising at one of those limits. At 300 and 600 K its coefficient is under 100 μV/K in size, so the carriers' own conduction of heat would leave a poor thermoelectric."], "on_the_method": {"known_error": "In our only tests with gaps over 1 eV in r²SCAN, on three oxides and TiCoSb, whose gaps reach 2.2 eV, it fell short of all 14 measured coefficients, typically by a third."}}, "run_times": {"this_property": ["r²SCAN+SOC single point with band energies, 4 runs (8 atoms, 4×4×4 k-mesh): from 14 s (bands at 20 k-points) to 48 s (bands at 184 k-points) on 16 vCPUs (AMD EPYC), summing to 1.9 min.", "BoltzTraP2, band interpolation and Boltzmann transport (8 atoms, 16 bands, 343 irreducible k-points): 15 s on 4 vCPUs (Intel Xeon).", "BoltzTraP2, band interpolation and search for valleys (8 atoms, 16 bands, 343 irreducible k-points): 15 s on 4 vCPUs (Intel Xeon).", "Together these used 32 vCPU-minutes."]}}